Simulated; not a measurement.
{"formula": "La2Ir2Sn", "space_group": "C2/c", "property": "Bader charges", "method": {"name": "r²SCAN, with Bader's analysis of the density", "program": "our DFT code", "known_error": "In our tests on over 100 crystals, our DFT code's and VASP's mean charges of an element differed by 0.01 e in the median, and by about 0.3 e at most, in perchlorates, where our DFT code's match a calculation with all the electrons."}, "notes": ["A Bader charge is not an oxidation state: in a salt it's usually smaller, and in an alloy it also counts how the atoms share the space.", "Our own script averages the atoms' charges, and gives any maximum of the density on a bond between two like atoms of a non-metal or metalloid to those atoms.", "Electrons between the atoms, as in an electride, count as an atom's unless the density has a maximum there.", "The values leave out spin–orbit coupling."], "values": {"mean_charges_e": {"La": 1.45, "Ir": -1.36, "Sn": -0.18}, "mean_basin_volumes_Å3": {"La": 21.8, "Ir": 25.3, "Sn": 24.5}}, "structure": {"cell": {"a": 10.239, "b": 5.781, "c": 8.26, "beta": 103.8}, "sites": [["La", "8f", 0.1462, 0.1606, 0.1476], ["Ir", "8f", 0.1409, 0.3649, 0.495], ["Sn", "4e", 0, 0.6516, 0.25]], "relaxed_in": "r²SCAN", "starting_structure": "a calculated one from the Open Quantum Materials Database"}, "ground_state": {"method": "r²SCAN", "program": "our DFT code", "energy_above_hull_meV_per_atom": 0, "magnetic_order": "none"}, "run_times": {"this_property": ["Our DFT code, r²SCAN single point with Bader charges (10 atoms, 405 k-points): 19 s on 16 vCPUs (AMD EPYC)."]}}